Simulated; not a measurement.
{"formula": "BaPt2Sb2", "space_group": "C2/m", "property": "surface energy and work function", "of": {"face": "(1 1 0)", "termination": "Sb, with BaPtSb at 0.13 Å beneath it as cut"}, "method": {"name": "r²SCAN on a slab", "program": "dft", "known_error": "In our r²SCAN tests, work functions were 0.2 eV too low on average and up to 0.7 (37 faces of 16 crystals), and five elements' mean surface energies within 21% of measurement; compounds' are untested."}, "notes": ["The surface stress is rough: in our test on one face of a metal, it went from 0.8 to 1.9 N/m with the mesh and the thickness.", "The slab is bare and stoichiometric. A learned potential (PET-OMat) chose its cut and starting positions, from which r²SCAN relaxed it. A reconstruction may have been missed, and no other thickness was tried.", "The values leave out spin–orbit coupling."], "values": {"surface_energy_J_per_m2": 0.6, "work_function_eV": 3.78, "tensile_surface_stress_averaged_over_directions_N_per_m": 1.6, "outer_atoms_move_out_from_slab_middle_A": {"Sb": -0.02}}, "structure": {"cell": {"a": 6.792, "b": 6.809, "c": 10.544, "beta": 91.49}, "sites": [["Ba", "4i", 0.2452, 0, 0.2459], ["Pt", "4g", 0, 0.2126, 0], ["Pt", "4i", 0.2532, 0, 0.6198], ["Sb", "4h", 0, 0.2502, 0.5], ["Sb", "4i", 0.2769, 0, 0.8805]], "relaxed_in": "r²SCAN", "starting_structure": "a calculated one from the Open Quantum Materials Database", "slab": {"atoms": 30, "thickness_A": 14.4, "surface_cell": {"a": 4.81, "b": 10.54, "gamma": 91.0}}}, "ground_state": {"method": "r²SCAN", "program": "dft", "energy_above_hull_meV_per_atom": 0, "magnetic_order": "none"}, "notes_on_the_results": {"notes": ["The cut breaks 11.8 Ba–Pt (3.66 to 3.71 Å), 11.8 Ba–Sb (3.54 to 3.66 Å) and 7.9 Pt–Sb (2.72 to 2.76 Å) bonds per nm², for the two new faces together.", "Another cut of this face gives 0.64 J/m²."]}, "run_times": {"this_property": ["The learned potential PET-OMat, first guess at the structure, which DFT may not use (10 atoms): 8 s on 4 vCPUs (AMD EPYC).", "The learned potential PET-OMat, screening and relaxations of candidate slabs, 4 runs (at most 112 atoms): from 26 s (1 face) to 5.3 min (14 faces) on 16 vCPUs, summing to 7.7 min.", "r²SCAN relaxation in a fixed cell, 7 runs (cell with vacuum): from 50 s (10 atoms, 64 k-points, 4 steps) to 2.9 min (60 atoms, 12 k-points, 10 steps) on 16 vCPUs (AMD EPYC), summing to 11 min.", "r²SCAN single point, 12 runs: from 28 s (10 atoms, 144 k-points, cell with vacuum) to 3.2 min (60 atoms, 30 k-points, cell with vacuum) on 16 vCPUs (AMD EPYC), summing to 16 min.", "Together these used 9.4 vCPU-hours.", "These runs were for 7 cuts of its faces together."]}}